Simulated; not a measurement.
{"formula": "Mo2RhPt", "space_group": "Pmm2", "property": "electron–phonon coupling and superconductivity", "method": {"name": "Harmonic phonons and their coupling to the electrons by linear response in r²SCAN, without spin–orbit coupling, and then the isotropic Eliashberg equations, with an assumed μ* of 0.13, the conventional value (arXiv:cond-mat/9604124), which we take at the phonons' root mean square energy", "program": "dft", "known_error": "In our tests on 39 superconductors it gave 0.3 to 5.5 times the measured transition temperature, and typically 1.3 times, on 20 its λ was typically 1.5 times the value inferred from experiment, and a few metals that hardly superconduct, or don't, got transitions of up to 12 K."}, "notes": ["The mesh of phonons stands for a supercell 13 Å wide. The electrons' smearing of 0.4 eV, with which the phonons were calculated, can hide a weak charge-density wave. For the sums over the Fermi surface, the phonons and their coupling were interpolated onto a much denser mesh.", "Spin–orbit coupling is left out, which may matter with Pt.", "A transition temperature of zero means that none was found down to 0.1 K.", "Our own script gets the gap at 0 K, which is Δ and not 2Δ, from the isotropic transition by Mitrović's fit, the coherence length from that gap, and the penetration depth from λ and the plasma energy, as means over directions for a crystal without defects."], "caution": "Some of these results are doubtful; see the notes after them.", "values": {"electron_phonon_coupling_lambda": 0.37, "lambda_by_the_element_that_moves": {"Mo": 0.2, "Rh": 0.08, "Pt": 0.08}, "three_lowest_branches_share_of_lambda_percent": 25, "most_strongly_coupled_share_of_the_zone_that_gives_half_of_lambda_percent": 37, "superconducting_temperature_K": 0.18, "superconducting_temperature_at_other_mu_star_K": {"0.10": 0.54, "0.16": 0}, "superconducting_temperature_anisotropic_K": 0.37, "superconducting_temperature_by_mcmillans_formula_K": 0.21, "superconducting_temperature_by_allen_and_dynes_formula_K": 0.21, "superconducting_gap_meV": 0.028, "london_penetration_depth_nm": 39, "coherence_length_nm": 3400, "sommerfeld_coefficient_with_phonon_enhancement_mJ_per_K2_per_mol_of_formula_units": 6.8, "states_of_both_spins_at_fermi_level_per_eV_per_atom": 0.53, "plasma_energy_eV": 6.0, "root_mean_square_fermi_speed_1e6_m_per_s": 0.62, "coupling_weighted_logarithmic_mean_phonon_energy_meV": 21, "coupling_weighted_root_mean_square_phonon_energy_meV": 22, "lambda_times_mean_square_phonon_energy_meV2": 180, "phonon_energy_below_which_half_of_lambda_lies_meV": 22, "highest_phonon_energy_meV": 33}, "structure": {"cell": {"a": 2.73, "b": 4.437, "c": 4.882}, "sites": [["Mo", "1a", 0, 0, 0], ["Mo", "1b", 0, 0.5, 0.3326], ["Rh", "1c", 0.5, 0, 0.4944], ["Pt", "1d", 0.5, 0.5, 0.8314]], "relaxed_in": "r²SCAN", "starting_structure": "a calculated one from the Open Quantum Materials Database"}, "ground_state": {"method": "r²SCAN", "program": "dft", "energy_above_hull_meV_per_atom": 0, "magnetic_order": "none"}, "notes_on_the_results": {"notes": ["The anisotropic transition temperature is from equations that let the gap vary over the Fermi surface, and follow the density of states away from the Fermi level. At a quarter of that temperature, the middle 90% of the states at the Fermi level have gaps of 0.021 to 0.077 meV, a spread of 125% of their mean. With a transition under 1 K, that spread is unsure, and isn't among the values.", "With an eighth of the points on the mesh for the Fermi surface, λ comes out within 1%, and the transition within 0.1 K. The full mesh's density of states is within 3% of the converged one. The phonons' own mesh wasn't refined. The phonons were calculated directly at none of the wavevectors that would double the primitive cell, so an instability there could be missed."]}, "run_times": {"this_property": ["r²SCAN single point (4 atoms, 160 k-points): 8 s on 4 vCPUs (Intel Xeon).", "r²SCAN relaxation (4 atoms, 600 k-points, 4 steps): 10 s on 4 vCPUs (Intel Xeon).", "r²SCAN relaxation (4 atoms, 3,520 k-points, 4 steps): 16 s on 16 vCPUs (Intel Xeon).", "r²SCAN DFPT electron–phonon coupling with its ground state, Boltzmann resistivity and Eliashberg equations (4 atoms, 360 k-points, 45-point q-mesh, 9,720-point fine k- and q-mesh): 7.2 min on 60 vCPUs (Intel Xeon).", "Together these used 7.3 vCPU-hours."]}}